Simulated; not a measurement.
{"formula": "FePd5", "space_group": "P-62m", "property": "relaxed structure and formation energy", "method": {"name": "r²SCAN", "program": "dft", "known_error": "On magnetic metals in our tests, it missed measured formation enthalpies by 0.08 eV per atom and volumes by 2% on average. Its competing phases and elements may have used one too. Put on one zero, their energies agreed within 0.13 meV per atom in nine of ten, but about one magnetic run in fifty ended in another state."}, "notes": ["A learned potential took the relaxation's first steps, and DFT finished it. No distortion of lower symmetry was looked for, except any that an order of spins or orbitals brings, so the crystal may be unstable against one.", "The hull is built from a list of measured and predicted phases of these elements, in the same method. Most of those were relaxed by a learned potential and then loosely by DFT, which in a few left the potential's cell as it was.", "In our tests the cohesive energies of 22 transition metals missed by 0.4 eV per atom on average, and a compound carries its elements' errors in proportion.", "The states at the Fermi level are averaged over about 0.1 eV.", "A label such as Pd1 counts that element's sites, in the structure's order.", "The formation energy is relative to ferromagnetic bcc Fe and fcc Pd (ferromagnetic in r²SCAN, unlike the real metal; the moments lower it by about 10 meV per atom).", "r²SCAN puts the magnetic metals Cr, Fe and Co too low in energy beside many of their compounds, so one that has been made can seem unstable, most of all where that element is among its competing phases. In our tests, the formation energies of CoSb, Co₂P, Zr₂Co, HfCo₂, FeGe, FeSi and Cr₃Si lay about 0.1 to 0.2 eV per atom above measured ones, but those of Pt's alloys with Cr or Fe (CrPt₃, FePt, FePt₃ and Fe₃Pt) lay about as far below.", "r²SCAN can give a metal moments that are too large, or that the real one lacks, and can choose the wrong order."], "structure": {"cell": {"a": 4.758, "c": 4.468}, "sites": [["Fe", "1a", 0, 0, 0], ["Pd", "2c", "1/3", "2/3", 0], ["Pd", "3g", 0.329, 0, 0.5]], "relaxed_in": "r²SCAN", "before_relaxation": {"source": "a calculated one from the Alexandria database", "space_group": "P-62m", "cell": {"a": 4.803, "c": 4.499}, "sites": [["Fe", "1a", 0, 0, 0], ["Pd", "2c", "1/3", "2/3", 0], ["Pd", "3g", 0.3282, 0, 0.5]]}}, "values": {"formation_energy_eV_per_atom": -0.107, "energy_above_hull_meV_per_atom": 28, "cohesive_energy_eV_per_atom": 4.3, "band_gap_eV": 0.0, "states_at_fermi_level_per_eV_per_atom": 0.64, "unenhanced_sommerfeld_coefficient_mJ_per_K2_per_mol_of_atoms": 1.5, "density_g_per_cm3": 11.15, "volume_Å3_per_atom": 14.6, "magnetic_order": "ferromagnetic", "kind_of_order_is_decided_in_this_method": true, "net_moment_μB_per_formula_unit": 5.01, "dimensions_of_bonding": 3, "is_polar": false, "nearest_neighbours_Å": {"Pd–Pd": 2.71, "Fe–Pd": 2.73}, "neighbours": {"Fe": "12 Pd (6 at 2.73 and 6 at 2.75 Å) [anticuboctahedron]", "Pd1": "9 Pd at 2.75 Å and 3 Fe at 2.75 Å [anticuboctahedron]", "Pd2": "10 Pd (2 at 2.71, 4 at 2.75 and 4 at 2.76 Å) and 2 Fe at 2.73 Å [anticuboctahedron]"}, "lowest_mixture_of_other_formulas": [{"formula": "Fe2Pd7", "space_group": "Fmmm", "share_of_atoms": 0.5, "formation_energy_eV_per_atom": -0.157, "structure_is_by_analogy": true}, {"formula": "FePd8", "space_group": "I4/mmm", "share_of_atoms": 0.5, "formation_energy_eV_per_atom": -0.104, "structure_is_from": "OQMD"}], "energy_above_that_mixture_meV_per_atom": 24}, "notes_on_the_results": {"notes": ["The crystal lies 28 meV per atom above another structure of this formula, one from Alexandria in space group Cmmm. That structure has a formation energy of −0.135 eV per atom and 14.6 Å³ per atom, and is listed with 6 atoms in its primitive cell. On its own mesh of k-points, that structure's gap is zero in r²SCAN."]}, "run_times": {"relaxation_and_ground_state": ["The learned potential PET-OMat, first guess at the structure, which DFT may not use (6 atoms): 8 s on 4 vCPUs (Intel Xeon).", "r²SCAN single point, 7 runs: from 9 s (6 atoms, 5×5×5 k-mesh, spin-polarised) to 38 s (12 atoms, 320 k-points, spin-polarised, light settings) on 4 vCPUs (AMD EPYC), summing to 2.2 min.", "r²SCAN single point, 4 runs (spin-polarised): from 14 s (12 atoms, 288 k-points, light settings) to 31 s (24 atoms, 144 k-points, light settings) on 16 vCPUs (AMD EPYC), summing to 92 s.", "r²SCAN relaxation, 2 runs (spin-polarised): 12 s (6 atoms, 576 k-points, 5 steps) and 35 s (12 atoms, 540 k-points, 4 steps) on 16 vCPUs (AMD EPYC).", "r²SCAN single point (6 atoms, 576 k-points, spin-polarised, light settings): 34 s on 4 vCPUs (AMD EPYC).", "r²SCAN single point with band energies (6 atoms, 11×11×11 k-mesh, bands at 210 k-points, spin-polarised): 17 s on 16 vCPUs (AMD EPYC).", "Together these used 53 vCPU-minutes."]}}